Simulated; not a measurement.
{"formula": "C12H36Cl2P4W", "space_group": "I-42m", "property": "magnetic ground state among collinear orders", "method": {"name": "r²SCAN+rVV10", "program": "dft", "known_error": "On insulators without a U in our tests, it told rightly whether a magnet has a net moment or is an antiferromagnet in 124 of 135, missed measured ordered moments by 0.4 μB on average, and gave an order to 9 of 22 that really have none. Its competing phases and elements may have used any of our builds. Put on one zero, their energies agreed within 0.13 meV per atom in nine of ten, but about one magnetic run in fifty ended in another state."}, "notes": ["The moments are spins alone, and a site's is that within a sphere whose radius is about 0.4 of its atom's shortest bond.", "The values with spin–orbit coupling rest on a further run, with no atom moved and the spins started along c. All the others leave it out.", "Without a U, the gap in r²SCAN+rVV10 of a compound with moments on an open d shell can be several times too narrow.", "With spin–orbit coupling a gap in r²SCAN+rVV10 is usually too narrow, so it needn't be nearer the real one than the gap without.", "The magnetic orders were compared without spin–orbit coupling, which is strong on W, and can change which is lowest."], "caution": "Some of these results are doubtful; see the notes after them.", "structure": {"cell": {"a": 9.37, "c": 11.925}, "sites": [["W", "2a", 0, 0, 0], ["C", "8i", 0.2295, 0.2295, 0.4159], ["C", "16j", 0.1287, 0.3371, 0.1193], ["P", "8i", 0.1833, 0.1833, 0.0345], ["H", "8i", 0.1508, 0.1508, 0.4436], ["H", "16j", 0.0547, 0.404, 0.0725], ["H", "16j", 0.0739, 0.2977, 0.1938], ["H", "16j", 0.0992, 0.2789, 0.6444], ["H", "16j", 0.1904, 0.3231, 0.8643], ["Cl", "4e", 0, 0, 0.2073]], "relaxed_in": "r²SCAN+rVV10", "starting_structure": "a calculated one from the Materials Project"}, "values": {"magnetic_order": "ferromagnetic", "kind_of_order_is_decided_in_this_method": false, "net_moment_μB_per_formula_unit": 2.0, "magnetisation_T": 0.045, "site_moments_μB": {"W": 1.03, "Cl": 0.08}, "with_spin_orbit": {"sizes_of_spin_moments_μB": {"W": 1.02}, "net_spin_moment_μB_per_formula_unit": 1.98}, "without_it_on_the_same_k_points": {"sizes_of_spin_moments_μB": {"W": 1.03}, "net_spin_moment_μB_per_formula_unit": 2.0}, "list_of_orders": [{"order": "spins opposed in all of the W–W pairs at 8.91 Å", "energy_meV_per_magnetic_atom": -0.4}, {"order": "spins opposed in half of the W–W pairs at 8.91 Å", "energy_meV_per_magnetic_atom": -0.2}, {"order": "parallel spins", "energy_meV_per_magnetic_atom": 0}, {"order": "no moments", "energy_meV_per_magnetic_atom": 822}]}, "ground_state": {"method": "r²SCAN+rVV10", "program": "dft", "energy_above_hull_meV_per_atom": 48}, "notes_on_the_results": {"notes": ["By their coarse meshes of k-points, the list's energies can be several meV off.", "The magnetic order is undecided, since the lowest states are too close to rank with confidence. One of them has opposed spins and no net moment, and the values are for another. The spins lie 8.9 Å or more apart and hardly couple, so they would be paramagnetic at all but the lowest temperatures.", "No state is clearly lower than this one, of those found from seven collinear starts. The list's distances and energies, per W, are from rougher runs with fewer k-points, on the structure relaxed from parallel spins. With the full k-points, and relaxed only where that promised a gain, the best other state lies 0.3 meV per W lower. That is so slight that parallel spins are shown by convention. The gap depends on the order: in r²SCAN+rVV10 and on the same k-points, another state, with opposed spins and no net moment, has a gap that is 0.09 eV wider. In the list, the state at +822 is a metal.", "Other spin states of W were relaxed from the one that is given, of a net 2 μB per W, with any net moment held. They kept its symmetry, so another distortion could lower them. The state without spin polarisation lies 810 meV per W higher, and has no gap, so it may well need such a distortion. Holding a net 4 μB per W in place of 2 costs 3.1 eV with no atom moved, so that wasn't relaxed."]}}